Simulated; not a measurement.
{"formula": "LaRuAl", "space_group": "Pnma", "property": "electric field gradients and quadrupole couplings", "method": {"name": "r²SCAN", "program": "dft", "known_error": "In our tests on 74 crystals, 83 quadrupole couplings of various elements lay typically 10% from the measured ones, and within 25% four times in five, though small ones can be far off."}, "notes": ["The gradients are for atoms at rest. Vzz is the tensor's principal value of largest size. A coupling is the size of eQVzz/h, for the isotope's tabulated quadrupole moment Q (Stone, IAEA, INDC(NDS)-0833, 2021). A site's number counts its element's sites in the structure's order."], "caution": "Some of these results are doubtful; see the notes after them.", "structure": {"cell": {"a": 7.262, "b": 4.173, "c": 16.303}, "sites": [["La", "4c", 0.0274, 0.25, 0.22], ["La", "4c", 0.1641, 0.25, 0.437], ["Ru", "4c", 0.2201, 0.25, 0.0677], ["Ru", "4c", 0.2683, 0.25, 0.8157], ["Al", "4c", 0.0002, 0.25, 0.9376], ["Al", "4c", 0.1505, 0.25, 0.6483]], "relaxed_in": "r²SCAN", "starting_structure": "a guess, made by putting other elements into another crystal's structure, and relaxing or resizing it with learned potentials"}, "values": {"sites": {"La1": {"Vzz_1e21_V_per_m2": 8.44, "asymmetry": 0.69, "isotope": "139La", "quadrupole_coupling_size_MHz": 42.1, "highest_NQR_line_MHz": 8.55}, "La2": {"Vzz_1e21_V_per_m2": -11.1, "asymmetry": 0.88, "isotope": "139La", "quadrupole_coupling_size_MHz": 55.4, "highest_NQR_line_MHz": 10.9}, "Ru1": {"Vzz_1e21_V_per_m2": 11.5, "asymmetry": 0.92, "isotope": "101Ru", "quadrupole_coupling_size_MHz": 128, "highest_NQR_line_MHz": 34.3}, "Ru2": {"Vzz_1e21_V_per_m2": 5.56, "asymmetry": 0.48, "isotope": "101Ru", "quadrupole_coupling_size_MHz": 61.9, "highest_NQR_line_MHz": 17.8}, "Al1": {"Vzz_1e21_V_per_m2": 0.9, "asymmetry": 0.93, "Vzz_axis": "at 82° to its shortest bond (to Ru)", "isotope": "27Al", "quadrupole_coupling_size_MHz": 3.2, "highest_NQR_line_MHz": 0.855}, "Al2": {"Vzz_1e21_V_per_m2": 1.12, "asymmetry": 0.08, "Vzz_axis": "at 82° to its shortest bond (to Ru)", "isotope": "27Al", "quadrupole_coupling_size_MHz": 3.98, "highest_NQR_line_MHz": 1.19}}}, "ground_state": {"method": "r²SCAN", "program": "dft", "energy_above_hull_meV_per_atom": 66, "magnetic_order": "none"}, "notes_on_the_results": {"notes": ["By Löwdin's projections, Al1's p orbital along the axis of Vzz holds 0.67 electrons, and the two across it 0.69 each on average; Al2's p orbital along the axis of Vzz holds 0.65 electrons, and the two across it 0.70 each on average. These counts move charge from anions to cations, so they compare only between sites with like neighbours, and to about 0.03 electron. In our tests an imbalance of under 0.2 electron followed the gradient poorly.", "At La1, La2, Ru1 and Ru2, a coarser mesh of k-points may change the gradient by up to a quarter, or by 0.04 × 10²¹ V/m² where it is small.", "Where the asymmetry is near 1, Vzz's sign and axis say little."]}, "run_times": {"this_property": ["r²SCAN single point with electric field gradients, 2 runs (24 atoms): 27 s (180 k-points) and 28 s (396 k-points) on 16 vCPUs.", "r²SCAN single point (24 atoms, 180 k-points): 73 s on 16 vCPUs (Intel Xeon).", "Together these used 34 vCPU-minutes."]}}